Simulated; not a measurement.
{"material": "Li2IrIn", "space_group": "F-43m (216)", "method": "Plane-wave PAW DFT in our DFT code, on a perfect, fully ordered crystal, which may really be disordered, or stable only at another pressure or temperature. The main method, r²SCAN, relaxed it at 0 K within its space group, and searched its primitive cell for a lower electronic or magnetic state. Its Fermi surface is in r²SCAN, PBEsol, LAK (the meta-GGA of Lebeda, Aschebrock and Kümmel), HSE06 and r²SCAN with spin–orbit coupling, all from that structure and any moments, with no further search. Spin–orbit coupling is left out unless it's named. The interpolated bands were cut into sheets at a row of energies, for a thermal mean at 295 K, and Chambers's formula was summed over the electrons' semiclassical orbits on them, without magnetic breakdown. Except in any section on phonons, the scattering isn't calculated. Every state is assumed to have either the same mean free path λ or the same relaxation time, whose size then cancels from the weak-field Hall coefficient.", "definitions": "The Hall tensor R is that of E = (R B) × J, and is negative for electrons. Its mean is a third of its trace. The Hall density is 1/|eR|, from that mean, and counts the carriers only for a single round pocket. ρλ is the resistivity times an equal path, and its mean is that of the mean conductivity. The Hall mobility is the size of the mean R over the mean resistivity, so in an anisotropic metal it mixes directions. It's left out where the anisotropy is extreme, or puts it above the mobility for every choice of axes. The ballistic conductance is per area of the named plane. x lies along a, y in the plane of a and b, and z at right angles to both.", "tests": "Our tests, as shares of a Hall tensor's largest component (or of 0.5e-10 m³/C, if that is more), for assumed scattering: in the main method, finer meshes and sheets moved about 4,000 metals' tensors at 0 K by a median 0.3%, about one in 100 by over 10%, and the worst by 56%. Our own sum over the triangles stands in for the orbits where the usual sheets failed, where ρλ differs over tenfold between directions, or where the tensors at 0 and 295 K lie very far apart. In PBEsol, VASP with BoltzTraP2 repeated 131 cells of up to 8 atoms within a median 2.5% for equal paths and 5% for equal times, though a tenth were over about 20% off, and the worst 73%. The finer settings moved the mean transverse magnetoresistance at 100 T nm by a median 0.3% of itself and up to 20%, where it's over 0.001%. HSE06's k-mesh is twice as coarse as the others', and neither it nor the phonons' meshes were tested.", "lab_check": "Our Hall coefficients missed their lab check, which was fixed beforehand for equal paths. In 15 nonmagnetic compounds at room temperature, two of them silicides and none an aluminide, the main method's differed from the measured ones by a median 59%, with one sign wrong, and 5 of 14 elements' signs were wrong too. For equal times the compounds' differed by 57%, with no sign wrong. With the phonons' own scattering they differed by 39%, with no sign wrong, in the 14 that gave a value. Most of the measurements are of films or were read off figures, and three doubtful ones were left out. Other studies of three of our worst misses, which we looked for only afterwards, differ from those used by up to tenfold and lie nearer to ours, so these figures may overstate our errors up to twofold.", "series": ["Crystals in F-43m with 1 In, 1+1 Li and 1 X in the primitive cell: Hall coefficients"], "doubts": ["Some of these results are doubtful; see the notes after them."], "with_the_phonons'_scattering": {"method": "The linearised Boltzmann equation was solved at 295 K, at each functional's own 0 K lattice and without spin–orbit coupling, with harmonic phonons and their couplings from density-functional perturbation theory. It leaves out thermal expansion, anharmonicity, defects and all other scattering. The mean free path is ρλ over the resistivity, averaged over three axes.", "by_method": {"r²SCAN": {"Hall_coefficient_1e-10_m3_C": 1.24, "resistivity_uohm_cm": 7.6, "mean_free_path_nm": 15.2, "Hall_mobility_cm2_V_s": 16.0, "cell_lengths_A": [6.264, 6.264, 6.264]}, "PBEsol": {"Hall_coefficient_1e-10_m3_C": 1.13, "resistivity_uohm_cm": 7.39, "mean_free_path_nm": 15.3, "Hall_mobility_cm2_V_s": 15.0, "cell_lengths_A": [6.232, 6.232, 6.232]}, "RPBE": {"Hall_coefficient_1e-10_m3_C": 1.26, "resistivity_uohm_cm": 8.6, "mean_free_path_nm": 14.0, "Hall_mobility_cm2_V_s": 15.0, "cell_lengths_A": [6.375, 6.375, 6.375]}}, "the_resistivity's_lab_check": "This method missed its lab check. At room temperature the main method differed from the measured phonon-limited resistivities of 10 compounds by a factor of 1.6 on average (7 too low). Studies of one compound can differ by 70%. It differed from 16 less certain values, most of which include defects' resistance, by a factor of 1.9 on average (15 too low)."}, "Hall_coefficient_at_295_K_for_assumed_scattering_1e-10_m3_C": {"r²SCAN": {"equal_mean_free_paths": -0.57, "equal_relaxation_times": 0.51}, "PBEsol": {"equal_mean_free_paths": -0.576, "equal_relaxation_times": 0.446}, "LAK": {"equal_mean_free_paths": -0.568, "equal_relaxation_times": 0.501}, "HSE06": {"equal_mean_free_paths": -0.494, "equal_relaxation_times": 0.511}, "r²SCAN with spin–orbit coupling": {"equal_mean_free_paths": -0.571, "equal_relaxation_times": 0.389}}, "its_mean_for_equal_paths": {"sign": "All 5 methods with a value have it negative, though they share that assumption.", "range_across_methods_1e-10_m3_C": 0.082, "as_percent_of_their_mean_size": 15.0, "equal_times_give_the_opposite_sign_in": ["r²SCAN", "PBEsol", "LAK", "HSE06", "r²SCAN with spin–orbit coupling"]}, "by_band_in_r²SCAN_for_equal_paths": {"about": "The bands near the Fermi level, upwards in energy, but for those with next to no part. Two that a screw axis sticks together on a face of the zone count as one.", "bands": [{"percent_of_the_conductivity": 36.5, "part_of_the_mean_Hall_coefficient_1e-10_m3_C": 1.06}, {"percent_of_the_conductivity": 52.7, "part_of_the_mean_Hall_coefficient_1e-10_m3_C": -0.63}, {"percent_of_the_conductivity": 10.8, "part_of_the_mean_Hall_coefficient_1e-10_m3_C": -0.997}]}, "magnetoresistance": {"about": "The rise of the resistivity in a field, in % and to no finer than 0.001, for equal paths. It depends only on the field times the path. A mean is over fields and currents along x, y and z. These values have no lab check.", "transverse_mean": {"r²SCAN": {"100 T nm": 0.55, "1000 T nm": 20.0}, "PBEsol": {"100 T nm": 0.55, "1000 T nm": 20.0}, "LAK": {"100 T nm": 0.55, "1000 T nm": 20.0}, "HSE06": {"100 T nm": 0.56, "1000 T nm": 20.0}, "r²SCAN with spin–orbit coupling": {"100 T nm": 0.51, "1000 T nm": 20.0}}, "longitudinal_mean": {"r²SCAN": {"100 T nm": 0.23, "1000 T nm": 5.4}, "PBEsol": {"100 T nm": 0.24, "1000 T nm": 5.4}, "LAK": {"100 T nm": 0.23, "1000 T nm": 5.3}, "HSE06": {"100 T nm": 0.23, "1000 T nm": 5.5}, "r²SCAN with spin–orbit coupling": {"100 T nm": 0.19, "1000 T nm": 4.8}}}, "Fermi_surface": {"r²SCAN": {"rho_lambda_1e-16_ohm_m2": 11.5, "mean_speed_1e5_m_s": 8.9, "ballistic_conductance_1e15_S_m2": {"(001)": 0.663, "(110)": 0.64, "(111)": 0.635}}, "PBEsol": {"rho_lambda_1e-16_ohm_m2": 11.5, "mean_speed_1e5_m_s": 8.41, "ballistic_conductance_1e15_S_m2": {"(001)": 0.665, "(110)": 0.643, "(111)": 0.637}}, "LAK": {"rho_lambda_1e-16_ohm_m2": 11.5, "mean_speed_1e5_m_s": 9.1, "ballistic_conductance_1e15_S_m2": {"(001)": 0.663, "(110)": 0.641, "(111)": 0.636}}, "HSE06": {"rho_lambda_1e-16_ohm_m2": 11.3, "mean_speed_1e5_m_s": 10.1, "ballistic_conductance_1e15_S_m2": {"(001)": 0.678, "(110)": 0.648, "(111)": 0.647}}, "r²SCAN with spin–orbit coupling": {"rho_lambda_1e-16_ohm_m2": 11.8, "mean_speed_1e5_m_s": 8.09, "ballistic_conductance_1e15_S_m2": {"(001)": 0.644, "(110)": 0.625, "(111)": 0.62}}}, "at_0_K": {"Hall_coefficient_1e-10_m3_C": {"r²SCAN": {"equal_mean_free_paths": -0.569, "equal_relaxation_times": 0.512}}, "largest_change_of_a_component_with_finer_meshes_and_sheets_in_r²SCAN": {"equal_mean_free_paths": {"1e-10_m3_C": 0.001, "percent_of_the_largest_component": 0.2}, "equal_relaxation_times": {"1e-10_m3_C": 0.0, "percent_of_the_largest_component": 0.0}}}, "copper_calculated_likewise": {"Hall_coefficient_at_295_K_1e-10_m3_C": {"with_the_phonons'_scattering": {"r²SCAN": -0.399, "PBEsol": -0.389, "RPBE": -0.477}, "equal_mean_free_paths": {"r²SCAN": -0.357, "PBEsol": -0.358, "LAK": -0.35, "HSE06": -0.375}, "equal_relaxation_times": {"r²SCAN": -0.452, "PBEsol": -0.453, "LAK": -0.444, "HSE06": -0.472}}, "transverse_magnetoresistance_at_100_T_nm_percent": {"r²SCAN": 0.027, "PBEsol": 0.027, "LAK": 0.027, "HSE06": 0.028}}, "structure_in_r²SCAN": {"conventional_cell": {"lengths_A": [6.2637, 6.2637, 6.2637], "angles_deg": [90.0, 90.0, 90.0]}, "primitive_vectors_A": [[0.0, 3.1319, 3.1319], [3.1319, 0.0, 3.1319], [3.1319, 3.1319, 0.0]], "fractional_sites": [["Li", 0.0, 0.0, 0.0], ["Li", 0.25, 0.25, 0.25], ["Ir", 0.5, 0.5, 0.5], ["In", 0.75, 0.75, 0.75]]}, "notes_on_the_results": {"doubts": ["In HSE06 the program warned of a possible lower state, with a gap or unpaired spins, though true metals can get that warning too. None was searched for.", "The mean Hall coefficient's sign depends on the scattering: r²SCAN's for equal paths is the opposite of that for equal times and the phonons' own scattering in r²SCAN, PBEsol and RPBE, and so may be wrong.", "In r²SCAN its bands' parts of the mean Hall coefficient for equal paths nearly cancel, so unequal scattering could change even its sign."]}, "run_times": ["r²SCAN relaxation of the crystal, with a search for lower electronic states, in our DFT code (4 atoms): 35 s on 32 vCPUs (AMD EPYC).", "r²SCAN Fermi sheets at 295 K, with their orbits in a magnetic field, in our DFT code (4 atoms): 86 s on 16 vCPUs (Intel Xeon).", "r²SCAN Fermi sheets at 0 K, with their orbits in a magnetic field, in our DFT code, 2 runs (4 atoms): 29 to 57 s each on 16 vCPUs (Intel Xeon).", "PBEsol Fermi sheets at 295 K, with their orbits in a magnetic field, in our DFT code (4 atoms): 67 s on 16 vCPUs (Intel Xeon).", "LAK Fermi sheets at 295 K, with their orbits in a magnetic field, in our DFT code (4 atoms): 68 s on 16 vCPUs (AMD EPYC).", "HSE06 Fermi sheets at 295 K, with their orbits in a magnetic field, in our DFT code (4 atoms): 52 s on 16 vCPUs (Intel Xeon).", "r²SCAN with spin–orbit coupling Fermi sheets at 295 K, with their orbits in a magnetic field, in our DFT code (4 atoms): 99 s on 16 vCPUs (AMD EPYC).", "r²SCAN phonons and their Hall coefficient, in our DFT code (4 atoms): 282 s on 32 vCPUs (AMD EPYC).", "PBEsol relaxation of the crystal, with a search for lower electronic states, in our DFT code (4 atoms): 29 s on 32 vCPUs (AMD EPYC 9755).", "PBEsol phonons and their Hall coefficient, in our DFT code (4 atoms): 576 s on 32 vCPUs (Intel Xeon).", "RPBE relaxation of the crystal, with a search for lower electronic states, in our DFT code (4 atoms): 31 s on 32 vCPUs (Intel Xeon).", "RPBE phonons and their Hall coefficient, in our DFT code (4 atoms): 498 s on 32 vCPUs (Intel Xeon)."]}